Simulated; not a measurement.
{"formula": "LiAgSn2Br6", "space_group": "R3", "property": "spin–orbit splittings at the band edges", "method": {"name": "r²SCAN with spin–orbit coupling", "program": "dft", "known_error": "In our tests on 11 semiconductors with no atom heavier than tellurium, r²SCAN's split-off energies were typically 5% under the measured ones (in Carrier and Wei, arXiv:cond-mat/0403409), while its gaps are usually too narrow, and its spin splittings have had only one test against measurement (Sakano et al., arXiv:1205.3005)."}, "notes": ["The bands, and so the gap, were made self-consistent with spin–orbit coupling, with no atom moved.", "Coordinates of k are in the reciprocal axes of the conventional cell.", "The remaining notes are on the crystal's structure and ground state.", "r²SCAN+rVV10 puts Cu's and Ag's filled d levels too high, so such a compound's gap is typically 1 to 2 eV too narrow, and can close.", "With spin–orbit coupling a gap in r²SCAN+rVV10 is usually too narrow, so it needn't be nearer the real one than the gap without."], "structure": {"cell": {"a": 7.365, "c": 19.167}, "sites": [["Li", "3a", 0, 0, 0], ["Ag", "3a", 0, 0, 0.4961], ["Sn", "3a", 0, 0, 0.1916], ["Sn", "3a", 0, 0, 0.6875], ["Br", "9b", 0.0049, 0.3931, 0.2634], ["Br", "9b", 0.0252, 0.6295, 0.7619]], "relaxed_in": "r²SCAN+rVV10", "starting_structure": "a calculated one from the Alexandria database"}, "values": {"r²SCAN_gap_without_the_coupling_eV": 2.98, "r²SCAN_gap_with_the_coupling_eV": 2.81, "valence_top_at": "near k = (0.08, 0.02, 0)", "conduction_bottom_at": "near k = (0.08, 0.08, 0)", "valence_spin_splitting_meV": 65, "valence_spin_splitting_coefficient_α_eV_Å": 0.41, "conduction_spin_splitting_meV": 110, "conduction_spin_splitting_coefficient_α_eV_Å": 0.58}, "ground_state": {"method": "r²SCAN+rVV10", "program": "dft", "energy_above_hull_meV_per_atom": 36, "magnetic_order": "none"}, "notes_on_the_results": {"notes": ["Without the coupling, neither edge is a threefold level that lies clear of the other bands, so no split-off energy is given.", "Spins at the valence edge: the band's two branches lie 65 meV apart. The edge lies 0.094 Å⁻¹ from Γ, where time reversal makes them meet, and 25 meV higher than the band there. Near Γ they part by 2αk, with a linear coefficient α of 0.41 eV Å across [0 0 1] and 0.07 along it. The spins circle round the point at right angles to k, in Rashba's pattern. Their component along any one axis makes up at most 49% of their squared length, with each direction of k weighted by its splitting squared. Rashba's pattern makes up 98% of the spins' squared length, with the same weights.", "Spins at the conduction edge: the band's two branches lie 113 meV apart. The edge lies 0.142 Å⁻¹ from Γ, where time reversal makes them meet, and 51 meV lower than the band there. Near Γ they part by 2αk, with a linear coefficient α of 0.58 eV Å across [0 0 1] and 0.35 along it. The spins keep mostly to one axis, along [0 0 1]. Their component along it makes up 99% of their squared length, with each direction of k weighted by its splitting squared. But the spin–orbit field that splits the branches keeps less to one axis than the spins do, since they follow it more fully along some axes than along others. The field's share, which is the largest α² over the sum of α² along α's three principal axes, is 42%, and counts as the overall share. Rashba's pattern makes up 1% of the spins' squared length, with the same weights."]}, "run_times": {"this_property": ["r²SCAN single point, 2 runs (10 atoms): 9 s (3×3×3 k-mesh) and 19 s (5×5×5 k-mesh) on 4 vCPUs (Intel Xeon).", "r²SCAN single point with band energies, 3 runs (10 atoms, 3×3×3 k-mesh): from 15 s (bands at 15 k-points) to 25 s (bands at 48 k-points) on 4 vCPUs (Intel Xeon), summing to 63 s.", "r²SCAN+SOC single point with band energies (10 atoms, 3×3×3 k-mesh, with a search for the band edges over many further k-points): 29 s on 16 vCPUs (AMD EPYC).", "Together these used 14 vCPU-minutes."]}}